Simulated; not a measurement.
{"formula": "HoInTe2", "space_group": "R-3m", "property": "relaxed structure and formation energy", "method": {"name": "r²SCAN+rVV10", "program": "our DFT code", "known_error": "On compounds with a large volume per atom in our tests, it missed measured formation enthalpies by 0.06 eV per atom and volumes by 1.7% on average. Its competing phases and elements may have used any of our builds. Put on one zero, their energies agreed within 0.13 meV per atom in nine of ten, but about one magnetic run in fifty ended in another state."}, "notes": ["A learned potential took the relaxation's first steps, and DFT finished it. No distortion of lower symmetry was looked for, except any that an order of spins or orbitals brings, so the crystal may be unstable against one.", "The values with spin–orbit coupling rest on a further run, with no atom moved. All the others leave it out. In our tests on six compounds, our DFT code and VASP differed by 0.01 eV per atom on average in the coupling's effect on the formation energy. The coupling's change in the states at the Fermi level is from a coarse mesh of k-points, which in our tests left it up to 0.06 per eV per atom off.", "The hull is built from a list of measured and predicted phases of these elements, in the same method. Most of those were relaxed by a learned potential and then loosely by DFT, which in a few left the potential's cell as it was.", "Our list of phases has no other structure of this formula, so none was compared.", "Ho is calculated as trivalent, with its 4f electrons held in the core, so their moment and levels are left out. Its PAW file is pslibrary's, regenerated with an added f projector that was set by agreement with VASP.", "Holding 4f in the core leaves false steps in formation energy from one lanthanide to the next. The energy above the hull mostly cancels these steps. A frozen 4f shell overstates the lanthanides' contraction. In our r²SCAN tests against measured cells, insulators' volumes were typically 2% too large with Pr or Nd and 1 to 2% too small with Dy to Tm, against 0.5% too large with Y, La or Lu.", "Its values with spin–orbit coupling are our DFT code's without it, plus the changes that VASP finds in r²SCAN, since our DFT code can't add it with our PAW files that hold 4f electrons in the core."], "caution": "Some of these results are doubtful; see the notes after them.", "structure": {"cell": {"a": 4.347, "c": 24.078}, "sites": [["Ho", "3a", 0, 0, 0], ["In", "3b", 0, 0, 0.5], ["Te", "6c", 0, 0, 0.2601]], "relaxed_in": "r²SCAN+rVV10", "before_relaxation": {"source": "a calculated one, made by putting other elements into a structure from the Materials Project or the Crystallography Open Database and relaxing it with the learned potential PET-OMat", "space_group": "R-3m", "cell": {"a": 4.41, "c": 24.323}, "sites": [["Ho", "3a", 0, 0, 0], ["In", "3b", 0, 0, 0.5], ["Te", "6c", 0, 0, 0.2609]]}}, "values": {"formation_energy_eV_per_atom": -1.127, "energy_above_hull_meV_per_atom": 21, "band_gap_eV": 0.0, "states_at_fermi_level_per_eV_per_atom": 0.018, "unenhanced_sommerfeld_coefficient_mJ_per_K2_per_mol_of_atoms": 0.04, "density_g_per_cm3": 6.76, "volume_Å3_per_atom": 32.83, "magnetic_order_without_4f_moments": "none", "formation_energy_with_spin_orbit_eV_per_atom": -1.112, "band_gap_with_spin_orbit_eV": 0.0, "states_at_fermi_level_with_spin_orbit_per_eV_per_atom": 0.02, "dimensions_of_bonding": 3, "is_polar": false, "nearest_neighbours_Å": {"Ho–Te": 3.07, "In–Te": 3.37}, "neighbours": {"Ho": "6 Te at 3.07 Å [HoTe₆ octahedron]", "In": "6 Te at 3.37 Å [InTe₆ octahedron, angles 80 to 100°]", "Te": "3 Ho at 3.07 Å and 3 In at 3.37 Å"}, "lowest_mixture_of_other_formulas": [{"formula": "Ho2Te3", "space_group": "Fddd", "share_of_atoms": 0.625, "formation_energy_eV_per_atom": -1.662, "structure_is_from": "the Materials Project"}, {"formula": "In4Te3", "space_group": "Pnnm", "share_of_atoms": 0.292, "formation_energy_eV_per_atom": -0.377, "structure_is_from": "the Materials Project"}, {"formula": "In", "share_of_atoms": 0.083}], "energy_above_that_mixture_meV_per_atom": 21}, "notes_on_the_results": {"notes": ["The states at the Fermi level are averaged over about 0.1 eV. The mesh of k-points doesn't resolve so few, so they and the Sommerfeld coefficient are only rough.", "Through its 6 Te, Ho shares edges with 6 Ho and 6 In, and corners with 6 In. Through its 6 Te, In shares edges with 6 Ho and 6 In, and corners with 6 Ho.", "The formation energy is relative to hcp Ho (taken without spin, though weak 5d moments would lower that metal by about 20 meV per atom in r²SCAN with 4f frozen), fcc In and trigonal Te.", "The relaxed crystal is itself among the listed phases, one built by analogy with a form of TlHoTe₂.", "No lower state came from starting with parallel spins.", "Any gap is under 0.05 eV, as the valence and conduction bands touch or nearly do.", "In VASP's r²SCAN it has no gap with spin–orbit coupling, as the valence and conduction bands overlap by at least 0.05 eV. Without it there is none, as they touch.", "Its bands, in r²SCAN+rVV10, touch or overlap only slightly, and that functional can close a real gap."]}, "run_times": {"relaxation_and_ground_state": ["The learned potential PET-OMat, first guess at the structure, which DFT may not use (4 atoms): 8 s on 4 vCPUs (AMD EPYC).", "Our DFT code, r²SCAN+rVV10 single point, 4 runs (4 atoms): from 4 s (256 k-points, light settings) to 6 s (256 k-points, spin-polarised, light settings) on 4 vCPUs, summing to 20 s.", "Our DFT code, r²SCAN+rVV10 relaxation, 3 runs (4 atoms): from 6 s (196 k-points, 6 steps) to 25 s (1,728 k-points, 5 steps) on 4 vCPUs, summing to 45 s.", "Our DFT code, r²SCAN+rVV10 single point with band energies, 3 runs (4 atoms, 196 k-points): from 7 s (bands at 19 k-points) to 18 s (bands at 611 k-points) on 4 vCPUs, summing to 39 s."]}}